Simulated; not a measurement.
{"step": "NH2NH* → NHNH* + H*", "face": "Ir(100)", "about": "Part of a network of reactions for the thermal atomic layer deposition of Ir on itself. The slab was cut from the crystal at rev-vdW-DF2's lattice (a = 3.859 Å), and is 7.7 Å thick, with its lowest 60% of atoms held. In rev-vdW-DF2 its surface energy is 22% above that of the lowest face that was tried, (111). In rev-vdW-DF2's tests of this slab with Cl, CO and an adatom, a finer k-mesh than the energies' moved an energy of adsorption by up to 0.009 eV (0.5%), a wider cell (where the site was the same) by 0.02 eV (0.9%), and more held layers by 0.06 eV (3.3%), where the percentages are of those energies' mean size. This face is as it was cut. A real clean Ir(100) takes on a denser, nearly hexagonal top layer, which many adsorbates undo, and which wasn't calculated.", "method": "Plane-wave PAW DFT in our DFT code. rev-vdW-DF2 made the structures and vibrations, from starts that learned potentials proposed, and r²SCAN+rVV10, optB88-vdW and RPBE are single points on those structures. optB88-vdW is close kin to rev-vdW-DF2, so their agreement shows little, and RPBE has no dispersion, so it binds large fragments too weakly. A star marks what is adsorbed. Each fragment is alone in its cell on a clean face, where a film that grows is crowded and rough. Energies are electronic, with no zero-point energy unless they say so. The slab is Ir80, with its lowest 48 atoms held, in a cell of 1.19 nm² by 22.5 Å, with a dipole correction. Its k-mesh is 2×2 shifted for structures and 3×3 shifted for energies, which are extrapolated from a Gaussian smearing of 0.2 eV. Each energy had a search for lower electronic states. rev-vdW-DF2's also tested for a magnet, and the other methods have spin only where it found one. Wavenumbers are with the slab held still, so by the reduced mass the stretch of a bond to one of its atoms is too low, by up to about half where that atom is much the lighter. Reactants and products are each at their lowest found, and apart, from runs that aren't among those timed here. Atoms count as bonded within 1.22 times the sum of their covalent radii plus 0.1 Å, and hollows of different stacking aren't told apart.", "search": "The learned potential PET-MAD began 18 scans and 40 guesses with the bonds half made, and refined the lowest, which it also tried at 24 other places. Another learned potential climbed from 32 copies of the lowest tops. DFT tried 4 of the lowest paths, and a lower one may exist. Moves between sites and conformers are taken to be faster than the step. One calculator jumped between all these structures, which is the likely cause of any warning on its trajectory's energy.", "known_errors": ["Against 15 barriers of small molecules on Ru, Rh, Ir and NiAl, derived from measurements (three are those of functionals that match molecular beams, one of them RPBE), the mean absolute error was 0.41 eV (46% of the mean size) in rev-vdW-DF2, 0.50 (55%) in r²SCAN+rVV10, 0.35 (39%) in optB88-vdW and 0.16 (18%) in RPBE. On average rev-vdW-DF2 put the 7 from the gas 0.56 eV (77%) too low, the 5 splittings on the surface 0.29 eV (31%) too low and the 3 recombinations 0.28 eV (22%) too high. In rev-vdW-DF2, 29 differences between them of over 0.2 eV (0.87 on average) were 58% off, and 86% had the right sign. So rev-vdW-DF2 missed our pass mark (0.2 eV and 25%, with differences under 50% off and 85% right in sign). RPBE met it. Trends between faces are barely tested. No measured case had a halogen, a precursor or a large ligand, or was on Mo or a silicide.", "A random 162 steps were searched again on PET-MAD alone, about three times as hard and from another seed. In rev-vdW-DF2 its top was over 0.1 eV lower (about 14% of a typical barrier) in 24, and that much higher in 11. Only 10 of the lower ones were converged saddles that lead to the products, and those were at most 0.5 eV lower.", "As a test of the program alone, VASP made r²SCAN+rVV10 single points on the same structures for 1099 steps of smaller fragments without spin. Its barriers differed from our DFT code's by a mean 0.004 eV (0.6% of their mean size), and by at most 0.03."], "outcome": "The top is a saddle that was converged on DFT's forces, with a negative curvature along its mode. DFT relaxations from its two sides gave the structures before and after it. Those could stop at 0.05 eV/Å, so either may be a shelf and no true minimum.", "top_above_the_reactants_eV": {"rev-vdW-DF2": 0.7, "r²SCAN+rVV10": 0.71, "optB88-vdW": 0.76, "RPBE": 0.8, "range": "0.10 eV, 13% of their mean size (0.06 eV without RPBE)"}, "reaction_energy_eV": {"rev-vdW-DF2": -0.85, "r²SCAN+rVV10": -0.95, "optB88-vdW": -0.79, "RPBE": -0.74, "range": "0.21 eV, 25% of their mean size (0.16 eV without RPBE)", "signs": "agree"}, "rates": {"about": "By transition-state theory, at kT/h over the highest in free energy of the top and the two sides, with no tunnelling, diffusion or count of equivalent paths. Where two fragments meet, a constant is per site, and is to be multiplied by both coverages. The adsorbate's atoms vibrate harmonically on a rigid slab, with imaginary modes and those under 50 cm⁻¹ raised to that, which understates the entropy of what is loosely bound.", "°C": [200, 300, 400], "forward": {"rev-vdW-DF2_zero_point_change_to_the_top_eV": -0.19, "rev-vdW-DF2_prefactor_over_the_top_at_300_°C_per_s": "8.2e+12", "log10_rate_constant_per_s": {"rev-vdW-DF2": [7.4, 8.4, 9.1], "r²SCAN+rVV10": [7.3, 8.4, 9.1], "optB88-vdW": [6.8, 7.9, 8.7], "RPBE": [6.3, 7.5, 8.4], "range": [1.1, 0.9, 0.7], "range_without_RPBE": [0.6, 0.5, 0.4]}}, "backward": {"rev-vdW-DF2_zero_point_change_to_the_top_eV": -0.03, "rev-vdW-DF2_prefactor_over_the_top_at_300_°C_per_s": "1.4e+13", "log10_rate_constant_per_s": {"rev-vdW-DF2": [-3.2, -0.3, 1.8], "r²SCAN+rVV10": [-4.3, -1.2, 1.0], "optB88-vdW": [-3.2, -0.3, 1.8], "RPBE": [-3.0, -0.1, 1.9], "range": [1.3, 1.1, 0.9], "range_without_RPBE": [1.1, 0.9, 0.8]}}}, "in_rev-vdW-DF2": {"apart": {"NH2NH*": "N to 2 Ir; N to 1 Ir", "H*": "H to 2 Ir", "NHNH*": "N to 2 Ir (×2)"}, "along_the_path": {"before": {"eV_against_the_top_on_the_structures_mesh": -0.69, "parting_N3–H5_Å": 1.03, "bonded": "N to 2 Ir; N to 1 Ir"}, "top": {"eV_against_the_top_on_the_structures_mesh": 0.0, "parting_N3–H5_Å": 1.39, "bonded": "N to 2 Ir (×2); H to 1 Ir"}, "after": {"eV_against_the_top_on_the_structures_mesh": -1.49, "parting_N3–H5_Å": 2.91, "bonded": "N to 2 Ir (×2); H to 2 Ir"}}, "at_the_top": {"bonds_to_the_slab_Å": {"N1–Ir(s)": [2.08, 2.1], "N3–Ir(s)": [2.14, 2.39], "H5–Ir(s)": [1.72]}, "own_bonds_Å": {"N1–H2": 1.03, "N1–N3": 1.45, "N3–H4": 1.03}, "bader_charge_e": -0.3, "bader_charges_e": {"N1": -0.65, "H2": 0.4, "N3": -0.6, "H4": 0.4, "H5": 0.15}, "work_function_eV": {"clean": 5.81, "with_it": 4.9}, "d_band_centre_of_the_bonded_atoms_when_clean_eV": -2.02, "largest_move_of_a_slab_atom_Å": 0.12, "wavenumbers_cm-1": "1154i 229 290 402 430 532 717 739 808 868 1182 1310 1713 3286 3348", "structure_Å": "N1 0.00 0.00 1.49; H2 -0.45 0.03 2.42; N3 1.44 -0.11 1.63; H4 1.71 -0.43 2.57; H5 1.99 1.16 1.71; Ir(s) -0.59 -1.40 0.07; Ir(s) -0.57 1.44 0.08; Ir(s) 2.18 -1.39 0.07; Ir(s) 2.22 1.49 0.04"}}, "run_times": ["a search for a fragment's poses with the learned potential PET-MAD (85 atoms): 202 s on 16 vCPUs (Intel Xeon).", "a search for a step's saddles with the learned potential PET-MAD (85 atoms): 1,030 s on 16 vCPUs (Intel Xeon).", "rev-vdW-DF2 search for a saddle and its ends in our DFT code, with the learned potential PET-MAD choosing the steps, 2 runs (85 atoms): 643 to 1,639 s each on 16 vCPUs (AMD EPYC, Intel Xeon).", "rev-vdW-DF2 relaxation of a slab in our DFT code (80 atoms): 58 s on 16 vCPUs (Intel Xeon).", "rev-vdW-DF2 single point on a slab in our DFT code, with a search for lower electronic states, 3 runs (80 to 85 atoms): 42 to 414 s each on 16 vCPUs (AMD EPYC).", "r²SCAN+rVV10 single point on a slab in our DFT code, with a search for lower electronic states, 2 runs (80 to 85 atoms): 184 to 287 s each on 16 vCPUs (AMD EPYC).", "optB88-vdW single point on a slab in our DFT code, with a search for lower electronic states, 2 runs (80 to 85 atoms): 99 to 120 s each on 16 vCPUs (Intel Xeon).", "RPBE single point on a slab in our DFT code, with a search for lower electronic states, 2 runs (80 to 85 atoms): 44 to 84 s each on 16 vCPUs (AMD EPYC, Intel Xeon).", "searches for saddles and their ends with a learned potential, and not DFT (85 atoms): 13 s on one shared H100.", "rev-vdW-DF2 force constants of an adsorbate by finite differences in our DFT code (85 atoms): 528 s on 16 vCPUs (AMD EPYC)."]}